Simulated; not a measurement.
{"step": "Ir(CH2CHCH2)* + H* → Ir* + CH3CHCH2*", "face": "Ir(211)", "about": "Part of a network of reactions for the thermal atomic layer deposition of Ir on itself. The slab was cut from the crystal at rev-vdW-DF2's lattice (a = 3.859 Å), and is 8.5 Å thick, with its lowest 50% of atoms held. It has (111) terraces three atoms wide, between (100) steps. In rev-vdW-DF2's tests of this slab with Cl, CO and an adatom, a finer k-mesh than the energies' moved an energy of adsorption by up to 0.008 eV (0.4%), a wider cell (where the site was the same) by 0.009 eV (0.5%), and more held layers by 0.02 eV (1.2%), where the percentages are of those energies' mean size.", "method": "Plane-wave PAW DFT in our DFT code. rev-vdW-DF2 made the structures and vibrations, from starts that learned potentials proposed, and r²SCAN+rVV10, optB88-vdW and RPBE are single points on those structures. optB88-vdW is close kin to rev-vdW-DF2, so their agreement shows little, and RPBE has no dispersion, so it binds large fragments too weakly. A star marks what is adsorbed. Each fragment is alone in its cell on a clean face, where a film that grows is crowded and rough. Energies are electronic, with no zero-point energy unless they say so. The slab is Ir72, with its lowest 36 atoms held, in a cell of 1.09 nm² by 25 Å, with a dipole correction. Its k-mesh is 2×2 shifted for structures and 3×3 shifted for energies, which are extrapolated from a Gaussian smearing of 0.2 eV. Each energy had a search for lower electronic states. rev-vdW-DF2's also tested for a magnet, and the other methods have spin only where it found one. Wavenumbers are with the slab held still, so by the reduced mass the stretch of a bond to one of its atoms is too low, by up to about half where that atom is much the lighter. Reactants and products are each at their lowest found, and apart, from runs that aren't among those timed here. Atoms count as bonded within 1.22 times the sum of their covalent radii plus 0.1 Å, and hollows of different stacking aren't told apart.", "search": "The learned potential PET-MAD began 64 scans, and refined the lowest, which it also tried at 24 other places. Another learned potential climbed from 32 copies of the lowest tops. DFT tried 2 of the lowest paths, and a lower one may exist. Moves between sites and conformers are taken to be faster than the step. One calculator jumped between all these structures, which is the likely cause of any warning on its trajectory's energy.", "known_errors": ["Against 15 barriers of small molecules on Ru, Rh, Ir and NiAl, derived from measurements (three are those of functionals that match molecular beams, one of them RPBE), the mean absolute error was 0.41 eV (46% of the mean size) in rev-vdW-DF2, 0.50 (55%) in r²SCAN+rVV10, 0.35 (39%) in optB88-vdW and 0.16 (18%) in RPBE. On average rev-vdW-DF2 put the 7 from the gas 0.56 eV (77%) too low, the 5 splittings on the surface 0.29 eV (31%) too low and the 3 recombinations 0.28 eV (22%) too high. In rev-vdW-DF2, 29 differences between them of over 0.2 eV (0.87 on average) were 58% off, and 86% had the right sign. So rev-vdW-DF2 missed our pass mark (0.2 eV and 25%, with differences under 50% off and 85% right in sign). RPBE met it. Trends between faces are barely tested. No measured case had a halogen, a precursor or a large ligand, or was on Mo or a silicide.", "In all 26 whole reactions that were checked against tabulated enthalpies (of metal halides, carbonyls and RuO₄), all four methods put the way from the gaseous precursor to the film too far uphill, by a mean 1.6 to 1.9 eV a molecule (47% to 57% of the mean size). Their spread doesn't show this error, and how it's shared among the steps is unknown.", "A random 162 steps were searched again on PET-MAD alone, about three times as hard and from another seed. In rev-vdW-DF2 its top was over 0.1 eV lower (about 14% of a typical barrier) in 24, and that much higher in 11. Only 10 of the lower ones were converged saddles that lead to the products, and those were at most 0.5 eV lower.", "As a test of the program alone, VASP made r²SCAN+rVV10 single points on the same structures for 1099 steps of smaller fragments without spin. Its barriers differed from our DFT code's by a mean 0.004 eV (0.6% of their mean size), and by at most 0.03."], "outcome": "On the lowest proposed path DFT couldn't converge this step's saddle, so the barrier is only an estimate, which may be too high or too low. The top is no stationary point: DFT relaxed it with its reacting coordinates held where PET-MAD's path was highest, and with springs on any other bond within the adsorbate that was about to part. ", "reaction_energy_eV": {"rev-vdW-DF2": 0.6, "r²SCAN+rVV10": 0.72, "optB88-vdW": 0.52, "RPBE": 0.59, "range": "0.20 eV, 33% of their mean size (0.20 eV without RPBE)", "signs": "agree"}, "in_rev-vdW-DF2": {"apart": {"Ir(CH2CHCH2)*": "Ir to 5 Ir; C to 1 Ir", "H*": "H to 2 Ir", "Ir*": "Ir to 5 Ir", "CH3CHCH2*": "C to 1 Ir (×2)"}, "at_the_top": {"bonds_to_the_slab_Å": {"Ir1–Ir(s)": [2.55, 2.57, 2.64, 2.68, 2.73], "C5–Ir(s)": [2.13], "C7–Ir(s)": [2.12]}, "own_bonds_Å": {"Ir1–C2": 2.29, "C2–C5": 1.51, "C5–C7": 1.5, "Ir1–H10": 1.65}, "bader_charge_e": -0.06, "bader_charges_e": {"Ir1": 0.06, "C2": -0.11, "C5": -0.07, "C7": -0.14}, "work_function_eV": {"clean": 5.53, "with_it": 4.71}, "d_band_centre_of_the_bonded_atoms_when_clean_eV": -2.07, "largest_move_of_a_slab_atom_Å": 0.11, "wavenumbers_cm-1": "774i 92 103 122 128 145 198 335 349 429 517 574 626 782 869 885 998 1048 1068 1151 1170 1267 1367 1386 2054 2910 2912 2933 2990 3009"}}, "run_times": ["a search for a fragment's poses with the learned potential PET-MAD (81 atoms): 958 s on 16 vCPUs (Intel Xeon).", "a search for a step's saddles with the learned potential PET-MAD (82 atoms): 3,067 s on 16 vCPUs (AMD EPYC).", "rev-vdW-DF2 search for a saddle and its ends in our DFT code, with the learned potential PET-MAD choosing the steps, 2 runs (82 atoms): 841 to 972 s each on 16 vCPUs (AMD EPYC).", "rev-vdW-DF2 relaxation of a slab in our DFT code (72 atoms): 37 s on 16 vCPUs (AMD EPYC).", "rev-vdW-DF2 single point on a slab in our DFT code, with a search for lower electronic states, 3 runs (72 to 82 atoms): 23 to 394 s each on 16 vCPUs (AMD EPYC).", "r²SCAN+rVV10 single point on a slab in our DFT code, with a search for lower electronic states, 2 runs (72 to 82 atoms): 120 to 194 s each on 16 vCPUs (AMD EPYC).", "optB88-vdW single point on a slab in our DFT code, with a search for lower electronic states, 2 runs (72 to 82 atoms): 48 to 66 s each on 16 vCPUs (AMD EPYC).", "RPBE single point on a slab in our DFT code, with a search for lower electronic states, 2 runs (72 to 82 atoms): 37 to 59 s each on 16 vCPUs (AMD EPYC).", "searches for saddles and their ends with a learned potential, and not DFT (82 atoms): 23 s on one shared H100.", "rev-vdW-DF2 force constants of an adsorbate by finite differences in our DFT code, 2 runs (82 atoms): 584 to 1,966 s each on 16 vCPUs (AMD EPYC, Intel Xeon)."]}